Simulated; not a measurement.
{"layers_of": "C6H6", "formula": "C6H6", "series": "Only the coverage changes.", "abbreviations": {"C6H6": "benzene, C6H6"}, "face": "γ-TiAl(110)", "about": "Part of a network of reactions for the thermal atomic layer deposition of TiAl on itself. The slab was cut from the crystal at rev-vdW-DF2's lattice (a = 2.808, c = 4.064 Å), and is 8.4 Å thick, with its lowest 57% of atoms held and Al outermost. Its indices are those of the usual four-atom cell, whose a is √2 times that one. In rev-vdW-DF2 it had the lowest surface energy, by only 1 to 3%, of 8 endings of 5 low-index faces that aren't polar, each in its smallest cell, at chemical potentials midway between those of the film's equilibria with its two neighbouring solids. In rev-vdW-DF2's tests of this slab with Cl, CO and an adatom, a finer k-mesh than the energies' moved an energy of adsorption by up to 0.02 eV (1.3%), a wider cell (where the site was the same) by 0.02 eV (1.4%), and more held layers by 0.09 eV (6.0%), where the percentages are of those energies' mean size. The film is taken to be this form of the crystal, though it may grow in another, or be amorphous. The clean slab has no moment in rev-vdW-DF2, but r²SCAN+rVV10 has a magnetic state that is 5 meV an atom lower, which isn't used.", "method": "Plane-wave PAW DFT in our DFT code. rev-vdW-DF2 made the structures and vibrations, from starts that learned potentials proposed, and r²SCAN+rVV10, optB88-vdW and RPBE are single points on those structures. optB88-vdW is close kin to rev-vdW-DF2, so their agreement shows little. RPBE has no dispersion, so it binds large fragments too weakly, to the slab and to each other. A star marks what is adsorbed. Energies are electronic, with no zero-point energy unless they say so. PET-MAD ran with D3 dispersion. The slab is Al48Ti36, with its lowest 48 atoms held, in a cell of 1.37 nm² by 27.5 Å, with a dipole correction. Its k-mesh is 2×2 shifted for structures and 3×3 for energies, which are extrapolated from a Gaussian smearing of 0.2 eV. Each energy had a search for lower electronic states. rev-vdW-DF2's also tested for a magnet, and the other methods have spin only where it found one. Each layer is the lowest that was found with every copy whole and touching the slab, and with no atom of the slab over about 1.8 Å from its site. It has to repeat with the cell, so an order that doesn't fit is missed. Copies may not come within bonding distance, of about 1.25 single bonds, except by metal, Si or B atoms, or as bare P. Nothing here tests a layer against breaking up, or against a compound of the film. The cell holds only a few copies, and some counts can't pack evenly in it. So where the binding jumps, and by how much, depends on the cell as well as on the ligand. ", "known_errors": ["Against 9 binding energies of H, O and small molecules on Ru, Rh and Ir, derived from measurements, the mean absolute error was 0.33 eV (29% of the mean size) in rev-vdW-DF2, 0.49 (43%) in r²SCAN+rVV10, 0.33 (29%) in optB88-vdW and 0.29 (25%) in RPBE. In rev-vdW-DF2, all of them were too strong. RPBE's error is mostly that of NH₃ and two alkanes, which it binds too weakly or not at all. In rev-vdW-DF2, 7 differences between them of over 0.2 eV (0.61 on average) were 25% off, and 100% had the right sign. So rev-vdW-DF2 missed our pass mark (0.2 eV and 25%, with differences under 50% off and 85% right in sign). Trends between faces are barely tested. No measured case had a halogen, a precursor or a large ligand, or was on Mo or a compound.", "Against the 7 densest layers seen in vacuum on Ru and Rh, the mean absolute error was 0.10 of a layer (17% of the mean size) in rev-vdW-DF2, 0.14 (23%) in r²SCAN+rVV10, 0.10 (17%) in optB88-vdW and 0.08 (14%) in RPBE. Ours end where one more molecule binds by under 30 kT, partly at assumed temperatures, and Cl's and Br's were 56% and 31% too dense in rev-vdW-DF2, though slow sticking may limit the measured ones. Against 2 measured falls of binding with coverage on Ru, the mean absolute error was 0.18 eV (41% of the mean size) in rev-vdW-DF2, 0.15 (34%) in r²SCAN+rVV10, 0.18 (40%) in optB88-vdW and 0.07 (16%) in RPBE. So rev-vdW-DF2 met our pass mark (20% in the layers, and 0.2 eV and 50% in the falls). No measured case was of a large ligand, or on Mo or a compound.", "For 42 random fragments and faces, a search twice as long from another seed differed by 0.010 eV a copy on average over 216 counts (4% of their mean change with coverage), and 0.24 at worst, where no atom of the slab had moved by over 0.8 Å. Where one had, it was 0.037 eV a copy on average over 69 counts (11% of their mean change with coverage), and 0.23 at worst.", "In 54 random cases with no spin in the narrower cells, VASP's r²SCAN+rVV10 gave the changes in a copy's mean energy with coverage within 0.011 eV of this program's on average (2.4% of their mean size), and 0.05 eV at worst."], "search": "At each count the learned potential PET-MAD began 64 to 96 relaxations, of ordered and random arrangements and of changes to the lowest. Another learned potential also ranked the lowest, with short anneals. DFT relaxed up to 5 of each count, and a lower one may exist.", "reaction": "C6H6(g) → C6H6*", "how_to_read": "A further copy's energy is the mean for those added since the row before. Structures have z from the clean slab's highest atom, and leave out H. Distances between copies leave out H.", "clean_face_in_rev-vdW-DF2": {"sides_Å": [[12.19, 0.0], [-4.06, 11.23]], "repeats_of_its_smallest_cell": 12, "work_function_eV": 4.29, "highest_atoms_Å": "Ti 6.10 0.00 -1.32; Ti 2.03 0.00 -1.32; Ti 10.16 0.00 -1.32; Ti 6.09 2.81 -1.32; Ti 2.03 2.81 -1.32; Ti 10.16 2.81 -1.32; Ti 6.09 5.62 -1.32; Ti 2.03 5.62 -1.32; Ti -2.03 5.62 -1.32; Ti 6.09 8.43 -1.32; Ti 2.03 8.43 -1.32; Ti -2.03 8.42 -1.32; Al 8.13 1.40 0.00; Al 4.06 1.40 0.00; Al 0.00 1.40 0.00; Al 8.13 4.21 0.00; Al 4.06 4.21 0.00; Al 0.00 4.21 0.00; Al 8.13 7.02 0.00; Al 4.06 7.02 0.00; Al 0.00 7.02 0.00; Al 8.13 9.83 0.00; Al 4.06 9.83 0.00; Al 0.00 9.83 0.00"}, "layers": [{"copies": 1, "per_nm²": 0.7, "each_further_copy_eV": {"rev-vdW-DF2": -0.48, "r²SCAN+rVV10": -0.5, "optB88-vdW": -0.56, "RPBE": 0.19, "range": "0.75 eV, 173% of their mean size (0.08 eV without RPBE)", "signs": "differ, but only by RPBE's"}, "in_rev-vdW-DF2": {"copies_by_their_bonds": {"no bond to the slab": 1}, "mean_bader_charge_e": -0.04, "work_function_eV": 4.04, "largest_move_of_a_slab_atom_Å": 0.02, "structure_Å": "C -3.33 12.48 3.18; C -2.57 11.31 3.20; C -3.20 10.07 3.19; C -4.60 9.99 3.18; C -5.36 11.16 3.18; C -4.73 12.40 3.17"}}, {"copies": 2, "per_nm²": 1.5, "each_further_copy_eV": {"rev-vdW-DF2": -0.49, "r²SCAN+rVV10": -0.49, "optB88-vdW": -0.6, "RPBE": 0.22, "range": "0.82 eV, 182% of their mean size (0.11 eV without RPBE)", "signs": "differ, but only by RPBE's"}, "mean_of_all_copies_eV": {"rev-vdW-DF2": -0.48, "r²SCAN+rVV10": -0.49, "optB88-vdW": -0.58, "RPBE": 0.2}, "in_rev-vdW-DF2": {"copies_by_their_bonds": {"no bond to the slab": 2}, "to_the_nearest_other_copy_Å": "4.32", "mean_bader_charge_e": -0.05, "work_function_eV": 3.92, "largest_move_of_a_slab_atom_Å": 0.02, "structure_Å": "C 5.01 4.56 3.24; C 3.64 4.29 3.24; C 2.72 5.35 3.25; C 3.17 6.67 3.24; C 4.55 6.93 3.24; C 5.46 5.88 3.25; C 1.40 0.23 3.25; C 0.92 -1.08 3.24; C -0.46 -1.32 3.24; C -1.35 -0.25 3.25; C -0.88 1.06 3.24; C 0.50 1.30 3.24"}}, {"copies": 3, "per_nm²": 2.2, "each_further_copy_eV": {"rev-vdW-DF2": -0.45, "r²SCAN+rVV10": -0.45, "optB88-vdW": -0.59, "RPBE": 0.18, "range": "0.77 eV, 184% of their mean size (0.14 eV without RPBE)", "signs": "differ, but only by RPBE's"}, "mean_of_all_copies_eV": {"rev-vdW-DF2": -0.47, "r²SCAN+rVV10": -0.48, "optB88-vdW": -0.58, "RPBE": 0.19}, "in_rev-vdW-DF2": {"copies_by_their_bonds": {"no bond to the slab": 3}, "to_the_nearest_other_copy_Å": "3.64 to 3.81", "mean_bader_charge_e": -0.05, "work_function_eV": 3.87, "largest_move_of_a_slab_atom_Å": 0.02, "structure_Å": "C 3.17 0.38 3.16; C 4.19 1.33 3.24; C 5.52 0.93 3.34; C 5.84 -0.43 3.37; C 4.83 -1.38 3.28; C 3.49 -0.98 3.18; C 7.12 6.47 3.20; C 8.33 7.16 3.23; C 9.53 6.45 3.36; C 9.52 5.06 3.45; C 8.30 4.37 3.42; C 7.10 5.08 3.29; C -1.36 1.41 3.30; C -0.33 1.70 4.20; C 0.11 0.72 5.10; C -0.49 -0.55 5.09; C -1.53 -0.83 4.20; C -1.96 0.15 3.30"}}, {"copies": 4, "per_nm²": 2.9, "each_further_copy_eV": {"rev-vdW-DF2": -0.55, "r²SCAN+rVV10": -0.55, "optB88-vdW": -0.73, "RPBE": 0.25, "range": "0.98 eV, 188% of their mean size (0.18 eV without RPBE)", "signs": "differ, but only by RPBE's"}, "mean_of_all_copies_eV": {"rev-vdW-DF2": -0.49, "r²SCAN+rVV10": -0.5, "optB88-vdW": -0.62, "RPBE": 0.21}, "in_rev-vdW-DF2": {"copies_by_their_bonds": {"no bond to the slab": 4}, "to_the_nearest_other_copy_Å": "3.57", "mean_bader_charge_e": -0.05, "work_function_eV": 3.87, "largest_move_of_a_slab_atom_Å": 0.02, "structure_Å": "C 2.63 7.00 3.19; C 3.82 7.36 3.83; C 4.44 6.46 4.70; C 3.87 5.21 4.94; C 2.68 4.85 4.30; C 2.06 5.75 3.43; C 3.69 1.25 3.12; C 4.97 1.78 3.27; C 6.05 0.94 3.55; C 5.85 -0.43 3.69; C 4.56 -0.97 3.54; C 3.48 -0.13 3.26; C 7.75 6.86 3.12; C 9.03 7.40 3.27; C 10.11 6.56 3.55; C 9.91 5.19 3.69; C 8.63 4.65 3.54; C 7.55 5.48 3.26; C -1.44 1.37 3.19; C -0.25 1.75 3.82; C 0.38 0.87 4.70; C -0.17 -0.39 4.94; C -1.36 -0.77 4.31; C -2.00 0.12 3.43"}}, {"copies": 6, "per_nm²": 4.4, "each_further_copy_eV": {"rev-vdW-DF2": 4.65, "r²SCAN+rVV10": 4.78, "optB88-vdW": 4.76, "RPBE": 7.39, "range": "2.74 eV, 51% of their mean size (0.13 eV without RPBE)", "signs": "agree"}, "mean_of_all_copies_eV": {"rev-vdW-DF2": 1.22, "r²SCAN+rVV10": 1.26, "optB88-vdW": 1.17, "RPBE": 2.6}, "in_rev-vdW-DF2": {"copies_by_their_bonds": {"C to 1 Al (×2); H to 1 Ti": 6}, "bonds_to_the_slab_Å": {"C–Al": "2.05 to 2.09", "H–Ti": "1.97"}, "to_the_nearest_other_copy_Å": "3.36 to 3.37", "work_function_eV": 3.9, "largest_move_of_a_slab_atom_Å": 0.23, "structure_Å": "C 9.68 6.06 4.04; C 8.90 6.83 3.22; C 8.49 6.35 1.91; C 9.28 5.19 1.33; C 9.90 4.31 2.34; C 10.07 4.74 3.62; C 5.61 6.09 4.04; C 4.83 6.85 3.22; C 4.42 6.36 1.91; C 5.21 5.20 1.34; C 5.83 4.32 2.35; C 6.01 4.76 3.63; C 1.55 6.08 4.04; C 0.77 6.84 3.22; C 0.36 6.36 1.91; C 1.15 5.20 1.33; C 1.77 4.32 2.35; C 1.95 4.75 3.63; C 1.55 0.47 4.04; C 0.76 1.23 3.22; C 0.35 0.74 1.91; C 1.14 -0.42 1.34; C 1.76 -1.29 2.36; C 1.94 -0.85 3.64; C 9.68 0.45 4.04; C 8.90 1.21 3.22; C 8.49 0.74 1.91; C 9.28 -0.42 1.33; C 9.90 -1.31 2.34; C 10.07 -0.88 3.63; C 5.62 0.45 4.03; C 4.84 1.22 3.22; C 4.42 0.74 1.91; C 5.21 -0.42 1.33; C 5.83 -1.31 2.34; C 6.01 -0.88 3.62"}}], "denser_layers": "With 7 copies PET-MAD's relaxations left no such layer: a copy rose out of contact with the slab (56 starts); a copy broke up (4 starts); two copies came within bonding distance (4 starts). DFT didn't try that count. Beyond 4 in the cell further copies are unbound against C6H6(g) in every method, so those rows are forced packings. A real layer may saturate well before that.", "lower_structures": ["In rev-vdW-DF2, with 6 in the cell, a start in which a copy rose out of contact with the slab ended 10.03 eV a cell lower, so that layer is at best metastable."], "whether_the_methods_agree_on_further_copies": {"margin_eV": 0.05, "on_each_member's_sign": {"agree": 1, "disagree": 4}, "on_each_pair's_order": {"agree": 4, "disagree": 2, "too_close_to_tell": 4}}, "notes_on_the_results": {"doubts": ["The layer of 5 has no energy. In DFT a copy rose out of contact with the slab."]}, "run_times": ["a search for a fragment's layers with the learned potential PET-MAD (168 atoms): 4,700 s on 16 vCPUs (AMD EPYC).", "anneals by molecular dynamics, and relaxations with a learned potential, and not DFT, 6 runs (96 to 156 atoms): 69 to 140 s each on one shared H100.", "relaxations with a learned potential, and not DFT, 6 runs (96 to 156 atoms): 1 to 3 s each on one shared H100.", "rev-vdW-DF2 relaxation of a slab in our DFT code, 30 runs (84 to 156 atoms): 24 to 710 s each on 16 vCPUs (AMD EPYC, Intel Xeon).", "rev-vdW-DF2 single point on a slab in our DFT code, with a search for lower electronic states, 7 runs (84 to 156 atoms): 22 to 704 s each on 16 vCPUs (AMD EPYC, Intel Xeon).", "r²SCAN+rVV10 single point on a slab in our DFT code, with a search for lower electronic states, 6 runs (84 to 156 atoms): 122 to 511 s each on 16 vCPUs (AMD EPYC, Intel Xeon).", "optB88-vdW single point on a slab in our DFT code, with a search for lower electronic states, 6 runs (84 to 156 atoms): 37 to 142 s each on 16 vCPUs (AMD EPYC, Intel Xeon).", "RPBE single point on a slab in our DFT code, with a search for lower electronic states, 6 runs (84 to 156 atoms): 27 to 109 s each on 16 vCPUs (AMD EPYC, Intel Xeon)."]}